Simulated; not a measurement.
{"formula": "K2NiFe(CN)6", "space_group": "Fm-3m", "property": "band gap and magnetic moments under pressure", "method": {"name": "r²SCAN, from cells of slightly less and more volume with the shape and atoms relaxed, at 0 K", "program": "dft", "known_error": "In our tests of r²SCAN on nine mostly stiff crystals without moments, the gap's dE/d ln V was on average 1.0 eV from the measured one and its dE/dP 7 meV per GPa, though a soft crystal's error per GPa can be many times that, and those tests say nothing of a magnet's slopes."}, "notes": ["The remaining notes are on the crystal's structure and ground state.", "r²SCAN can choose the wrong magnetic order, or give one to a crystal that really has none."], "caution": "Some of these results are doubtful; see the notes after them.", "values": {"gap_slope_with_pressure_meV_per_GPa": null, "gap_slope_with_log_volume_eV": null, "least_direct_gap_slope_with_log_volume_eV": null, "log_moment_slope_with_log_volume": -0.24, "hydrostatic_bulk_modulus_GPa": 64.8}, "structure": {"cell": {"a": 10.159}, "sites": [["K", "8c", 0.25, 0.25, 0.25], ["Ni", "4a", 0, 0, 0], ["Fe", "4b", 0.5, 0.5, 0.5], ["C", "24e", 0.3156, 0, 0], ["N", "24e", 0.2007, 0, 0]], "relaxed_in": "r²SCAN", "starting_structure": "a calculated one from the Materials Project"}, "ground_state": {"method": "r²SCAN", "program": "dft", "energy_above_hull_meV_per_atom": 87, "band_gap_eV": 3.16, "magnetic_order": "ferromagnetic", "kind_of_order_is_decided_in_this_method": false}, "notes_on_the_results": {"notes": ["With 2% less and more volume (steps of 0.02 in ln V), and the shape and atoms relaxed, in the same magnetic order, the pressure changes by +1.36 and −1.23 GPa, which is a bulk modulus of 64.8 GPa.", "The r²SCAN gap changes by +102 meV when squeezed and by −138 meV when stretched. Those make no single slope. The squeezed side alone gives a dE/d ln V of −5.12 eV and the stretched side −6.91, and neither counts as a result.", "The least direct gap changes by +103 meV when squeezed and by −140 meV when stretched. Those make no single slope. The squeezed side alone gives a dE/d ln V of −5.14 eV and the stretched side −7.01, and neither counts as a result.", "The integral of the spin density's size, which is 0.14 μB per atom, changes by +0.48% when squeezed and by −0.48% when stretched, so d ln m/d ln V is −0.24. The net moment doesn't change.", "Its elastic constants didn't settle whether the structure is mechanically stable, and these results are for it with its symmetry kept.", "The remaining notes are on the crystal's structure and ground state.", "The magnetic order is undecided, since the lowest states are too close to rank with confidence. The spins lie 7.2 Å or more apart and hardly couple, so they would be paramagnetic at all but the lowest temperatures.", "The gap depends on the order: in r²SCAN and on the same k-points, another state, with opposed spins and no net moment, has a gap that is 0.09 eV wider.", "Without a U, the gap in r²SCAN of a compound with moments on an open d shell can be several times too narrow."]}, "run_times": {"this_property": ["r²SCAN relaxation in a fixed cell, 3 runs (16 atoms, 6×6×6 k-mesh, spin-polarised): from 7 s (1 step) to 18 s (4 steps) on 16 vCPUs (AMD EPYC), summing to 38 s.", "r²SCAN single point with band energies, 2 runs (16 atoms, 6×6×6 k-mesh, bands at 8 k-points, spin-polarised): 20 to 22 s each on 4 vCPUs (AMD EPYC).", "r²SCAN single point with band energies (16 atoms, 6×6×6 k-mesh, bands at 8 k-points, spin-polarised): 11 s on 16 vCPUs (AMD EPYC).", "Together these used 16 vCPU-minutes."]}}